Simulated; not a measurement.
{"formula": "PrAu2In", "space_group": "Fm-3m", "property": "orbital make-up of the electronic states", "method": {"name": "r²SCAN, with Löwdin's projections of the states", "program": "our DFT code", "known_error": "In our tests on 61 crystals, our DFT code and VASP agreed within 0.05 eV on a centre and 1 point on a share nine times in ten, but another choice of orbitals often changes a share by 10 to 60% of itself, and typically moves a centre by 0.1 eV, or by 0.3 for an early metal's d and 0.7 for a metal's p."}, "notes": ["Our DFT code projects the states on free atoms' orbitals, made orthogonal by Löwdin's method, and our own script averages over energy, so counts and shares are approximate.", "A shell's centre is the mean energy of the middle 80% of its filled states, over all its element's atoms, and its marks are the means around their 10% and 90% points. Its count includes its share of the bonds, so a formally empty shell has one too.", "Energies are from the Fermi level, and states are counted down to −12 eV, or −17 for Pr 5d, In 5s and In 5p. A shell may have gaps between its marks, so its centre is a mean and needn't be a level. Weight in a distant band can pull a mark far out, and the centre too.", "Densities of states are of both spins, and are converged to about 5%, except beside narrow peaks and in dips. Those at the Fermi level are averaged over about 0.1 eV, so beside a steep edge they take in its tail.", "The rest of the states lies in shells that aren't named, such as most elements' outer s, or in no orbital, as between the atoms. Most metals' empty p shells aren't projected on, so their neighbours' counts and shares take in part of that weight.", "The d shell of Pr is wide enough to take in part of the neighbours' states, so its weight in the filled states and at the Fermi level can be too high.", "These states are calculated without spin–orbit coupling, which would split Au 5d and In 5p.", "The remaining notes are on the crystal's structure and ground state.", "Pr is calculated as trivalent, with its 4f electrons held in the core, so their moment and levels are left out. Its PAW file is pslibrary's, regenerated with an added f projector that was set by agreement with VASP.", "The ground state's values with spin–orbit coupling are our DFT code's without it, plus the changes that VASP finds in r²SCAN, since our DFT code can't add it with our PAW files that hold 4f electrons in the core."], "values": {"filled_shells": {"Pr 5d": {"electrons_per_atom": 2.4, "centre_eV": -2.82, "lower_mark_eV": -5.9, "upper_mark_eV": -0.3}, "Au 5d": {"electrons_per_atom": 9.6, "centre_eV": -4.56, "lower_mark_eV": -5.4, "upper_mark_eV": -3.5}, "In 5s": {"electrons_per_atom": 1.3, "centre_eV": -5.55, "lower_mark_eV": -7.5, "upper_mark_eV": -1.6}, "In 5p": {"electrons_per_atom": 2.3, "centre_eV": -2.7, "lower_mark_eV": -5.6, "upper_mark_eV": -0.3}}, "states_at_the_fermi_level_per_eV_per_atom": 0.37, "mean_states_per_eV_per_atom_in_ranges_from_the_fermi_level": {"−1.5 to 0 eV": 0.43, "−0.3 to 0 eV": 0.55, "0 to 0.3 eV": 0.31, "0 to 1.5 eV": 0.33}, "shares_at_the_fermi_level_percent": {"Pr 5d": 41, "In 5p": 34, "Au 5d": 10, "In 5s": 2, "the rest": 12}, "states_at_the_fermi_level_per_eV_per_atom_of_its_element": {"Pr 5d": 0.61, "Au 5d": 0.077, "In 5s": 0.025, "In 5p": 0.51}}, "structure": {"cell": {"a": 7.129}, "sites": [["Pr", "4a", 0, 0, 0], ["Au", "8c", 0.25, 0.25, 0.25], ["In", "4b", 0.5, 0.5, 0.5]], "relaxed_in": "r²SCAN", "starting_structure": "a measured one from the Crystallography Open Database"}, "ground_state": {"method": "r²SCAN", "program": "our DFT code", "energy_above_hull_meV_per_atom": 0, "magnetic_order_without_4f_moments": "none"}, "notes_on_the_results": {"notes": ["Within 1.5 eV of the Fermi level the density of states, per eV and atom and averaged over about 0.1 eV, is highest (0.67) at −0.30 eV. It stays above half of that from −0.88 to +0.08 eV. Within 1.5 eV of the Fermi level it is lowest (0.16) at the upper end of that range."]}, "run_times": {"this_property": ["Our DFT code, r²SCAN single point with density of states (4 atoms, 9×9×9 k-mesh, 16×16×16 k-mesh for the density of states): 12 s on 4 vCPUs (AMD EPYC)."]}}